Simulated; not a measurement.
{"formula": "TaNb2B4", "space_group": "Immm", "property": "orbital make-up of the electronic states", "method": {"name": "r²SCAN, with Löwdin's projections of the states", "program": "our DFT code", "known_error": "In our tests on 61 crystals, our DFT code and VASP agreed within 0.05 eV on a centre and 1 point on a share nine times in ten, but another choice of orbitals often changes a share by 10 to 60% of itself, and typically moves a centre by 0.1 eV, or by 0.3 for an early metal's d and 0.7 for a metal's p."}, "notes": ["Our DFT code projects the states on free atoms' orbitals, made orthogonal by Löwdin's method, and our own script averages over energy, so counts and shares are approximate.", "A shell's centre is the mean energy of the middle 80% of its filled states, over all its element's atoms, and its marks are the means around their 10% and 90% points. Its count includes its share of the bonds, so a formally empty shell has one too.", "Energies are from the Fermi level, and states are counted down to −17 eV. A shell may have gaps between its marks, so its centre is a mean and needn't be a level. Weight in a distant band can pull a mark far out, and the centre too.", "Densities of states are of both spins, and are converged to about 5%, except beside narrow peaks and in dips. Those at the Fermi level are averaged over about 0.1 eV, so beside a steep edge they take in its tail.", "The rest of the states lies in shells that aren't named, such as most elements' outer s, or in no orbital, as between the atoms. Most metals' empty p shells aren't projected on, so their neighbours' counts and shares take in part of that weight.", "These states are calculated without spin–orbit coupling, which would split Ta 5d."], "structure": {"cell": {"a": 3.141, "b": 3.292, "c": 14.081}, "sites": [["Ta", "2a", 0, 0, 0], ["Nb", "4j", 0.5, 0, 0.1849], ["B", "4i", 0, 0, 0.436], ["B", "4j", 0.5, 0, 0.3683]], "relaxed_in": "r²SCAN", "starting_structure": "a calculated one from the Open Quantum Materials Database"}, "values": {"filled_shells": {"Ta 5d": {"electrons_per_atom": 3.9, "centre_eV": -4.61, "lower_mark_eV": -10.1, "upper_mark_eV": -1.2}, "Nb 4d": {"electrons_per_atom": 4.1, "centre_eV": -3.47, "lower_mark_eV": -7.5, "upper_mark_eV": -1.0}, "B 2p": {"electrons_per_atom": 2.5, "centre_eV": -5.5, "lower_mark_eV": -10.0, "upper_mark_eV": -2.7}}, "states_at_the_fermi_level_per_eV_per_atom": 0.27, "mean_states_per_eV_per_atom_in_ranges_from_the_fermi_level": {"−1.5 to 0 eV": 0.18, "−0.3 to 0 eV": 0.25, "0 to 0.3 eV": 0.31, "0 to 1.5 eV": 0.34}, "shares_at_the_fermi_level_percent": {"Nb 4d": 58, "Ta 5d": 25, "B 2p": 14, "the rest": 3}, "states_at_the_fermi_level_per_eV_per_atom_of_its_element": {"Ta 5d": 0.47, "Nb 4d": 0.54, "B 2p": 0.067}}, "ground_state": {"method": "r²SCAN", "program": "our DFT code", "energy_above_hull_meV_per_atom": 15, "magnetic_order": "none"}, "notes_on_the_results": {"notes": ["Within 1.5 eV of the Fermi level the density of states, per eV and atom and averaged over about 0.1 eV, is highest (0.41) at +1.25 eV. Within 1.5 eV of the Fermi level it is lowest (0.094) at −0.90 eV."]}, "run_times": {"this_property": ["Our DFT code, r²SCAN single point with density of states (7 atoms, 12×12×12 k-mesh, 21×21×21 k-mesh for the density of states): 21 s on 16 vCPUs (AMD EPYC)."]}}